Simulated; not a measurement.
{"formula": "FePt5Ga2", "space_group": "Cmmm", "property": "Bader charges", "method": {"name": "r²SCAN, with Bader's analysis of the density", "program": "our DFT code", "known_error": "In our tests on over 100 crystals, our DFT code's and VASP's mean charges of an element differed by 0.01 e in the median, and by about 0.3 e at most, in perchlorates, where our DFT code's match a calculation with all the electrons."}, "notes": ["Sites are numbered by element in the order of the structure's list, and are given only where an element's atoms differ by 0.05 e or more.", "A Bader charge is not an oxidation state: in a salt it's usually smaller, and in an alloy it also counts how the atoms share the space.", "Our own script averages the atoms' charges, and gives any maximum of the density on a bond between two like atoms of a non-metal or metalloid to those atoms.", "Electrons between the atoms, as in an electride, count as an atom's unless the density has a maximum there.", "The values leave out spin–orbit coupling.", "The remaining notes are on the crystal's structure and ground state.", "r²SCAN puts the magnetic metals Cr, Fe and Co too low in energy beside many of their compounds, so one that has been made can seem unstable, most of all where that element is among its competing phases.", "r²SCAN can give a metal moments that are too large, or that the real one lacks, and can choose the wrong order."], "structure": {"cell": {"a": 7.575, "b": 7.924, "c": 3.914}, "sites": [["Fe", "2a", 0, 0, 0], ["Pt", "2b", 0.5, 0, 0], ["Pt", "4e", 0.25, 0.25, 0], ["Pt", "4h", 0.2222, 0, 0.5], ["Ga", "4j", 0, 0.2704, 0.5]], "relaxed_in": "r²SCAN", "starting_structure": "a calculated one, made by putting other elements into a structure from the Materials Project or the Crystallography Open Database and relaxing it with the learned potential PET-OMat"}, "values": {"mean_charges_e": {"Fe": 0.9, "Pt": -0.54, "Ga": 0.91}, "charges_of_unlike_sites_e": {"Pt1": -0.43, "Pt2": -0.56, "Pt3": -0.58}, "mean_basin_volumes_Å3": {"Fe": 9.8, "Pt": 17.3, "Ga": 10.5}}, "ground_state": {"method": "r²SCAN", "program": "our DFT code", "energy_above_hull_meV_per_atom": 17, "magnetic_order": "antiferromagnetic"}, "run_times": {"this_property": ["Our DFT code, r²SCAN single point with Bader charges (16 atoms, 448 k-points, spin-polarised): 1.8 min on 16 vCPUs (AMD EPYC)."]}}